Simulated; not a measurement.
{"formula": "PdSe", "space_group": "P4_2/mbc", "property": "the paramagnet's gap, local moments and mass enhancement, from its d electrons' repulsion", "method": {"name": "DFT+DMFT, starting from the crystal as relaxed in r²SCAN", "program": "w2dynamics 1.1.5; Quantum ESPRESSO 7.5; TRIQS 4.0.2", "settings": {"double_counting": "fixed", "kelvin": 600, "anion_u": true}, "run_in": "r²SCAN+DMFT at 600 K with a fixed double counting", "by_quantity": ["band gap: r²SCAN+DMFT at 600 K with a fixed double counting, paramagnetic"], "in_general": "Dynamical mean-field theory solves open d shells' density–density repulsion by quantum Monte Carlo, without magnetic order, spin–orbit coupling or correlations between atoms. It starts from DFT, with a fixed U lowering anions' p levels. U is from linear response (±0.5 eV), and J 70% of the atom's. Gaps are mostly within 1 eV of measurement (Fe₂O₃'s is nearly doubled), γ within about threefold. Some Mott insulators stay metallic. Its bands are r²SCAN's, or PBEsol's if that loop fails, lets a d count run away or loses a high spin. In our tests its gaps on r²SCAN's and PBEsol's bands differed by up to about 0.8 eV, either way. On r²SCAN's its γ was lower in 9 of 10 metals, typically by 15%, and so further below measurement in 8. On r²SCAN's bands over a third of the high-spin oxides of Mn, Fe and Co didn't settle, and so got no values. On PBEsol's, the fluoride MnF₂'s gap is 2 to 4 eV too narrow. Quantum ESPRESSO gives the bands and U. TRIQS gives the orbitals and lattice sums, and w2dynamics the Monte Carlo, which TRIQS repeats. Our own scripts run the loop, fit the self-energy, and derive gaps, masses and γ.", "caveats": ["A broad band may give none, though it holds many states. The gap is found from a self-energy that is continued from imaginary frequencies, so gaps that differ by under about 0.4 eV may differ only by noise.", "Hund's coupling, the double counting and the use of a U on anions were chosen here to suit measured gaps, masses and heat capacities, perhaps including this crystal's."]}, "caution": "Some of these results are doubtful; see the notes after them.", "values": {"paramagnet's_state_by_DMFT_(insulator_semimetal_bad_metal_damped_metal_or_Fermi_liquid)": "insulator", "paramagnet's_gap_by_DMFT_in_eV": 0.6, "magnetic_ions'_share_of_the_states_at_the_poorer_edge_of_the_gap_by_DMFT_taken_as_0_if_there_is_no_gap_or_a_wide_band_sets_it_in_%": 0, "mass_enhancement_by_DMFT": null, "electronic_heat_capacity_coefficient_γ_by_DMFT_per_formula_unit_in_mJ/(mol_K²)": null, "paramagnet's_largest_lasting_local_moment_along_one_axis_by_DMFT_in_μB": 0.0, "largest_instantaneous_local_moment_along_one_axis_by_DMFT_in_μB": 0.82}, "structure": {"cell": {"a": 11.688, "c": 7.057}, "sites": [["Pd", "8g", 0.1128, 0.6128, 0.25], ["Pd", "8h", 0.0448, 0.1303, 0], ["Pd", "8h", 0.2314, 0.3578, 0], ["Se", "8g", 0.4036, 0.9036, 0.25], ["Se", "16i", 0.1103, 0.823, 0.2245]], "relaxed_in": "r²SCAN", "starting_structure": "a measured one from the Crystallography Open Database"}, "notes_on_the_results": {"notes": ["DFT+DMFT of the paramagnet at 600 K, by w2dynamics and TRIQS on Quantum ESPRESSO's r²SCAN bands without spin (with a GGA's pseudopotentials). The p levels are lowered by a fixed U, from linear response in other compounds: 3 eV on Se. The d shells have U from linear response in PBEsol and J at 70% of the free atom's: 5.2 and 0.70 eV for Pd1; 5.2 and 0.70 eV for Pd2; 5.2 and 0.70 eV for Pd3. The double counting is fixed at the bands' own d counts, which holds the shells near those, in place of the density's feedback.", "The paramagnet is an insulator, with a gap of 0.6 eV, where the bands have a gap of 0.5 eV. In their nearest 0.5 eV, the main bodies of states are 15% Pd1 d, 19% Pd2 d and 17% Pd3 d on the filled side and 17% Pd1 d, 19% Pd2 d and 11% Pd3 d on the empty one. They begin 0.2 eV further apart than the gap's edges, so the few states that set it may be of another kind.", "Pd1's d shell holds 9.17 electrons with its share of the bonds (9.11 in the bands), and that number fluctuates by ±0.65. Electrons in each orbital, lowest level first (x and y lie about along the site's four shortest bonds): dxy 1.97; mixed 1.96; mixed 1.97; dz² 1.98; dx²−y² 1.29.", "Pd1's moment is 0.82 μB at any instant, as a root mean square along one axis, and 0.02 μB of that lasts rather than being screened. Its d states peak at about −2.2 eV from the middle of the gap.", "Pd2's d shell holds 9.18 electrons with its share of the bonds (9.12 in the bands), and that number fluctuates by ±0.64. Electrons in each orbital, lowest level first (x and y lie about along the site's four shortest bonds): dxy 1.97; mixed 1.97; mixed 1.97; dz² 1.97; dx²−y² 1.30.", "Pd2's moment is 0.82 μB at any instant, as a root mean square along one axis, and 0.02 μB of that lasts rather than being screened. Its d states peak at about −2.1 eV from the middle of the gap.", "Pd3's d shell holds 9.17 electrons with its share of the bonds (9.11 in the bands), and that number fluctuates by ±0.65. Electrons in each orbital, lowest level first (x and y lie about along the site's four shortest bonds): dxy 1.97; mixed 1.97; mixed 1.98; dz² 1.96; dx²−y² 1.29.", "Pd3's moment is 0.82 μB at any instant, as a root mean square along one axis, and 0.01 μB of that lasts rather than being screened. Its d states peak at about −2.2 eV from the middle of the gap. Peaks that lie over 1 eV away are rough, and may merge. A broad band may give none, though it holds many states. The gap is found from a self-energy that is continued from imaginary frequencies, so gaps that differ by under about 0.4 eV may differ only by noise."], "on_the_method": {"caveats": ["In their nearest 0.5 eV, the main bodies of states are 15% Pd1 d, 19% Pd2 d and 17% Pd3 d on the filled side and 17% Pd1 d, 19% Pd2 d and 11% Pd3 d on the empty one. They begin 0.2 eV further apart than the gap's edges, so the few states that set it may be of another kind."]}}, "run_times": {"this_calculation": ["Quantum ESPRESSO, DFPT@PBEsol linear-response Hubbard U with its ground state (48 atoms, 3 perturbed atoms, coarse k- and q-meshes): 50 min on 16 vCPUs (Intel Xeon)."]}}